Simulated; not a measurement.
{"formula": "CsNaTe", "space_group": "P4/nmm", "property": "point defect", "of": {"defect": "Fe on Na's site"}, "method": {"name": "HSE06 supercell at one k-point, with the atoms held where r²SCAN+rVV10 left them after a search in PBEsol, and corrected for its size", "program": "VASP 6.6.1, with our DFT code for the band gap and the permittivities, and pydefect 0.10.1 for the correction", "known_error": "Twelve levels of V to Ni in five semiconductors, none an oxide or halide, lay 0.2 eV too near the valence band on average and up to 0.75."}, "notes": ["Charges from +3 to −1 were calculated, in a supercell of 48 atoms whose images lie 13.6 Å apart. There, at one mean-value k-point, away from Γ, VASP relaxed 26 defect structures with PBEsol, and then, with r²SCAN+rVV10, the best at each charge that the defect held. A relaxation stops, often at its first step in the second functional, once it is predicted to gain under 4 meV more in the first or 8 meV in the second, and that gain is counted. One that runs out of steps may have up to 50 meV left. The size correction (after Kumagai and Oba) uses a static permittivity of 7.3 to 7.6 by axis.", "Where Fe has a partly filled d or f shell, its levels are less sure, since its structures and spins come from semilocal functionals, and a hybrid too can misplace such a shell.", "Only the nearest neighbours are listed, so longer bonds may be left out.", "The remaining notes are on the crystal's structure and ground state.", "The gap in r²SCAN+rVV10 is typically 20 to 30% too narrow, by our tests.", "With spin–orbit coupling a gap in r²SCAN+rVV10 is usually too narrow, so it needn't be nearer the real one than the gap without."], "caution": "Some of these results are doubtful; see the notes after them.", "values": {"host_band_gap_eV": 2.9, "stable_charges": [1, 0], "transition_levels": [{"charges": "+1/0", "above_valence_band_eV": 2.1, "below_conduction_band_eV": 0.79}]}, "structure": {"origin_choice": 2, "cell": {"a": 5.278, "c": 8.508}, "sites": [["Cs", "2c", 0.25, 0.25, 0.3449], ["Na", "2a", 0.75, 0.25, 0], ["Te", "2c", 0.25, 0.25, 0.7998]], "relaxed_in": "r²SCAN+rVV10", "starting_structure": "a calculated one from the Materials Project"}, "ground_state": {"method": "r²SCAN+rVV10", "program": "our DFT code", "energy_above_hull_meV_per_atom": 0, "magnetic_order": "none"}, "notes_on_the_results": {"notes": ["VASP then ran HSE06 on three of the defect's structures and on the perfect cell, with the atoms held. Those are the states that were stable in r²SCAN or might become so, with any other spin that lay lowest in PBEsol but that neither of the two could hold, and the hybrid hasn't tested any other charge. The valence-band top is the perfect cell's highest level, moved by r²SCAN's step from its k-point to the true top, and the gap of 2.9 eV is HSE06's by our DFT code. These values leave out spin–orbit coupling, which narrows the ground state's gap by 0.25 eV.", "As the Fermi level rises through the gap, the defect's charge goes from +1 to 0. (+1/0) lies 2.10 eV above the valence-band top and 0.79 eV below the conduction-band bottom. No negative state was found to be stable in the gap.", "Counting from the valence-band top, the study from r²SCAN+rVV10's energies, in the same gap, has (+2/+1) at 0.41 eV; (+1/0) at 1.92 eV.", "At a charge of +1, with four unpaired electrons and 97% of the atoms' spin on one Fe, it has 4 Te at 2.78 Å and 4 Na at 3.81 Å, where Na had 4 Te at 3.14 Å and 4 Na at 3.73 Å. At a charge of 0, with three unpaired electrons and 99% of the atoms' spin on one Fe, it has 4 Te at 2.88 Å and 4 Na at 3.75 Å, where Na had 4 Te at 3.14 Å and 4 Na at 3.73 Å.", "HSE06 often makes so wide a gap too narrow, by a few tenths of an eV or, in the widest, by over 2 eV, so levels may lie further from one edge or both than is given, and one just inside the true gap may be missed.", "The remaining notes are on the crystal's structure and ground state.", "Learned potentials relaxed some other structures of this formula and put them higher, and DFT didn't calculate them, so one may still be lower."]}, "run_times": {"this_property": ["Our DFT code, r²SCAN single point, 2 runs (6 atoms): 7 s (36 k-points) and 8 s (150 k-points) on 4 vCPUs (AMD EPYC).", "Our DFT code, r²SCAN single point with band energies, 2 runs (6 atoms, 36 k-points): 8 s (bands at 12 k-points) and 12 s (bands at 46 k-points) on 4 vCPUs (AMD EPYC).", "Our DFT code, HSE06 single point with band energies (6 atoms, 75 k-points, bands at 2 k-points): 43 s on 16 vCPUs (Intel Xeon).", "Our DFT code, r²SCAN single point with band energies (6 atoms, 72 k-points, bands at 4 k-points): 13 s on 4 vCPUs (Intel Xeon).", "Our DFT code, r²SCAN DFPT Γ-point phonons, permittivity and Born charges with their ground state (6 atoms, 64 k-points, further k-points of its own for the field's response): 15 s on 16 vCPUs (AMD EPYC).", "pydefect, finite-size charge corrections, 28 runs: 1 to 3 s each on 4 vCPUs, summing to 68 s.", "Its runs, timed or not, include those on the perfect crystal, and the semilocal search for the defect's structures."]}}